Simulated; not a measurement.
{"formula": "K3Sr2RhO6", "space_group": "C2/m", "property": "band gap", "method": {"name": "HSE06, without phonons or spin–orbit coupling", "program": "dft", "known_error": "In our one test on a magnet of a 4d or 5d metal HSE06's gap was about 2 eV wider than the measured one, and in 44 magnetic insulators of 3d metals it missed by 0.7 eV on average."}, "notes": ["Whether the gap is direct is judged in the zone of the magnetic cell, which is twice as large as the crystal's primitive cell and folds its bands.", "The remaining notes are on the crystal's structure and ground state.", "r²SCAN can choose the wrong magnetic order, or give one to a crystal that really has none."], "caution": "Some of these results are doubtful; see the notes after them.", "structure": {"cell": {"a": 6.034, "b": 10.476, "c": 6.404, "beta": 108.2}, "sites": [["K", "2a", 0, 0, 0], ["K", "4g", 0, 0.3361, 0], ["Sr", "4h", 0, 0.1684, 0.5], ["Rh", "2d", 0, 0.5, 0.5], ["O", "4i", 0.2943, 0, 0.6833], ["O", "8j", 0.205, 0.3598, 0.6929]], "relaxed_in": "r²SCAN", "starting_structure": "a calculated one from the Alexandria database"}, "values": {"band_gap_eV": 1.69, "gap_type": "indirect, but nearly direct", "least_direct_gap_eV": 1.71}, "ground_state": {"method": "r²SCAN", "program": "dft", "energy_above_hull_meV_per_atom": 15, "band_gap_eV": 0.33, "magnetic_order": "antiferromagnetic"}, "notes_on_the_results": {"notes": ["HSE06 can hold up moments and open a false gap in a compound of a 4d or 5d metal that is really a metal, as many ruthenates and molybdates are.", "The remaining notes are on the crystal's structure and ground state.", "The ground state leaves out spin–orbit coupling, which is strong on Rh, and can change or remove the moments, and with them the order and any gap."]}, "run_times": {"this_property": ["HSE06 single point with band energies (24 atoms, 24 k-points, bands at 8 k-points, spin-polarised): 68 s on 16 vCPUs (Intel Xeon)."]}}